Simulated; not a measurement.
{"formula": "Pt2PdGa", "space_group": "Fmmm", "property": "plasma frequency and Fermi velocity", "method": {"name": "r²SCAN", "program": "The DFT code and BoltzTraP2 26.3.1", "known_error": "In our tests on 28 metals, its plasma frequencies missed the measured ones by 13% in the median and were mostly too high, most of all in the magnets Fe and FeSn, at 1.7 and 2.6 times the measured."}, "notes": ["BoltzTraP2 interpolated the bands from 729 irreducible k-points. The sums over the Fermi surface are at 300 K, without spin–orbit coupling. The plasma frequency is Drude's, unscreened. All electrons are taken to have one mean free path λ, which isn't calculated. Correlations that make electrons heavier are left out."], "values": {"plasma_frequency_eV": 4.31, "rms_fermi_velocity_1e5_m_per_s": 4.25, "resistivity_times_mean_free_path_1e-16_ohm_m2": 12.2, "lowest_plasma_frequency_eV": 4.01, "highest_plasma_frequency_eV": 4.47, "resistivity_times_mean_free_path_along_best_axis_1e-16_ohm_m2": 11.2, "resistivity_times_mean_free_path_along_worst_axis_1e-16_ohm_m2": 14.2}, "structure": {"cell": {"a": 7.638, "b": 7.8, "c": 7.992}, "sites": [["Pt", "8f", 0.25, 0.25, 0.25], ["Pt", "8h", 0, 0.2034, 0], ["Pd", "8g", 0.3014, 0, 0], ["Ga", "8i", 0, 0, 0.2464]], "relaxed_in": "r²SCAN", "starting_structure": "a calculated one from the Alexandria database"}, "ground_state": {"method": "r²SCAN", "program": "dft", "energy_above_hull_meV_per_atom": 2, "magnetic_order": "none"}, "notes_on_the_results": {"notes": ["The plasma frequency is 4.47 eV along b, 4.45 along a and 4.01 along c, with a root mean square of 4.31. On their own k-mesh, these sums have 0.59 states per eV and atom at the Fermi level.", "The resistivity times λ is 11.2 × 10⁻¹⁶ Ω m² along b, 11.5 along a and 14.2 along c, with a harmonic mean of 12.2."]}, "run_times": {"this_property": ["r²SCAN single point with band energies (8 atoms, 7×7×7 k-mesh, bands at 110 k-points): 13 s on 4 vCPUs (AMD EPYC).", "r²SCAN single point with band energies, 4 runs (8 atoms, 7×7×7 k-mesh): from 11 s (bands at 280 k-points) to 17 s (bands at 729 k-points) on 16 vCPUs (AMD EPYC), summing to 54 s.", "BoltzTraP2, band interpolation and Boltzmann transport, 3 runs (8 atoms, 5 bands): from 8 s (110 irreducible k-points) to 11 s (729 irreducible k-points) on 4 vCPUs (AMD EPYC), summing to 27 s.", "Together these used 17 vCPU-minutes."]}}